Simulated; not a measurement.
{"formula": "LaAgW2O8", "space_group": "C2/m", "property": "refractive index and optical absorption", "method": {"name": "r²SCAN by independent particles, moved to HSE06's gap, without excitons, local fields, phonons or spin–orbit coupling", "program": "dft", "known_error": "In our tests on 54 crystals with direct gaps over 1.2 eV, it missed the refractive index measured below the gap by 3% on average, while Abbe numbers were about a quarter too high, and absorption near the edge was often only half the measured."}, "notes": ["If p, d or f levels of W form a band edge, spin–orbit coupling mixes them, which can brighten a weak or forbidden transition, though not one that parity forbids, and can shrink the spread between polarisations. r²SCAN misplaces the f levels of La, so the transitions from or to them are unreliable.", "The onsets share the error of HSE06's gap. In our tests on 35 oxides of early transition metals to which it gave over 4 eV, HSE06's gap was always wider than the measured one, mostly an edge of absorption, by 1.0 eV on average.", "The remaining notes are on the crystal's structure and ground state.", "r²SCAN puts Cu's and Ag's filled d levels too high, so such a compound's gap is typically 0.8 to 1.5 eV too narrow, and can close."], "caution": "Some of these results are doubtful; see the notes after them.", "values": {"refractive_index_at_long_wavelengths": 2.1, "electronic_permittivity": 4.42, "refractive_index_at_589_nm": 2.16, "refractive_index_at_589_nm_by_polarisation": {"along b": 2.13, "at 26° from c": 2.14, "at 13° from a": 2.19}, "birefringence_at_long_wavelengths": 0.055, "birefringence_at_589_nm": 0.065, "abbe_number": 29, "onset_of_direct_absorption_at_1_per_μm_eV": 4.65, "onset_above_band_gap_eV": 0.18, "onset_of_direct_absorption_at_10_per_μm_eV": 5.24, "direct_absorption_at_589_nm_per_μm": 0, "efficiency_of_an_ideal_solar_cell_0.5_μm_thick_by_direct_absorption_percent": 0.0}, "structure": {"cell": {"a": 10.297, "b": 11.145, "c": 7.402, "beta": 128.67}, "sites": [["Ag", "4i", 0.197, 0, 0.5143], ["La", "4g", 0, 0.1983, 0], ["W", "4h", 0, 0.3389, 0.5], ["W", "4i", 0.2892, 0, 0.0262], ["O", "4i", 0.0609, 0, 0.8595], ["O", "4i", 0.4817, 0, 0.6635], ["O", "8j", 0.0516, 0.2416, 0.3652], ["O", "8j", 0.1799, 0.3765, 0.095], ["O", "8j", 0.2204, 0.3799, 0.756]], "relaxed_in": "r²SCAN", "starting_structure": "a guess, made by putting other elements into another crystal's structure, and relaxing or resizing it with learned potentials"}, "ground_state": {"method": "r²SCAN", "program": "dft", "energy_above_hull_meV_per_atom": 0, "magnetic_order": "none"}, "notes_on_the_results": {"notes": ["Every transition is moved up by 1.19 eV, which makes the least direct gap 4.60 eV, as in HSE06. The band gap in HSE06 is 4.47 eV, and without phonons nothing is absorbed between the two.", "The transition across r²SCAN's least direct gap, at Γ, is weak: its Kane energy 2|p|²/m is 0.01 eV, as a mean over polarisations. The first transition at that point whose mean Kane energy is 1 eV or more lies 1.68 eV higher.", "Some polarisation reaches 1 per μm at 4.62 eV, and at 4.76 eV all of them do, a spread of 0.13 eV. The first polarisation lies along c and the last along b, 90° apart.", "Up to 12 eV, the mean ε₂, smoothed, has peaks of 6.7 at 6.7 eV and 5.0 at 10.8 eV.", "Spin–orbit coupling, which is left out, narrows the least direct gap by 0.06 eV, and may move the onsets by as much."]}, "run_times": {"this_property": ["HSE06 single point with band energies (24 atoms, 16 k-points, bands at 3 k-points): 37 s on 16 vCPUs (AMD EPYC).", "r²SCAN single point with independent-particle optics, 2 runs (24 atoms, 60 k-points): 45 s (1 k-point for the optics, 82 empty bands) and 16 min (116 empty bands) on 4 vCPUs (AMD EPYC).", "Together these used 78 vCPU-minutes."]}}